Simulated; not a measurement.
{"formula": "K2RuW3O12", "space_group": "R-3m", "property": "Mössbauer parameters", "of": {"nucleus": "99Ru"}, "method": {"name": "r²SCAN", "program": "dft", "known_error": "In our tests its isomer shifts missed 11 measured ones by 0.06 mm/s on average, of a range of 1.9."}, "notes": ["The parameters are for atoms at rest. Velocities are for the γ ray of 89.4 keV. The coupling is eQVzz, for the excited level's tabulated quadrupole moment Q of +231 mb (Stone, IAEA, INDC(NDS)-0833, 2021).", "The hyperfine field rests on the calculated magnetic order, leaves out its orbital and dipolar parts, which can be as large, and isn't given as a value. In our tests on two oxides, with parallel spins, it was 0.9 and 2.9 times the measured one.", "The isomer shift is against Ru metal, from the density at the nucleus by a straight line that is fitted to the measured shifts of 11 sites. Four of those are complex ions, which we calculated in salts of our own choice. We haven't compared this nucleus's calculated couplings with measured ones.", "Spin–orbit coupling is left out, which can move the gradients at and beside W. In our tests it moved some heavy elements' by next to nothing, and Bi's in Bi₂Se₃ by over half.", "The gradients are those of the magnetic state, whose order, uneven filling of the orbitals or slight distortion can give a site a gradient or an asymmetry that the structure's symmetry forbids.", "The gradient at Ru depends on how its open d shell is filled, which spin–orbit coupling, left out here, can change. In our tests on four salts of Fe with nearly degenerate d orbitals, the splittings were mostly 1.6 to 3 times too large.", "The remaining notes are on the crystal's structure and ground state.", "The magnetic orders were compared without spin–orbit coupling, which is strong on Ru, and can change which is lowest.", "r²SCAN can choose the wrong magnetic order, or give one to a crystal that really has none."], "caution": "The crystal's structure or ground state is in some doubt; see the notes after the results.", "structure": {"cell": {"a": 7.274, "c": 17.646}, "sites": [["K", "6c", 0, 0, 0.3512], ["Ru", "3a", 0, 0, 0], ["W", "9d", 0.5, 0, 0.5], ["O", "18h", 0.1226, 0.8774, 0.1892], ["O", "18h", 0.1262, 0.8738, 0.9353]], "relaxed_in": "r²SCAN", "starting_structure": "a calculated one from the Alexandria database"}, "values": {"sites": {"Ru": {"isomer_shift_mm_per_s": -0.19, "quadrupole_coupling_mm_per_s": 1.47, "Vzz_1e21_V_per_m2": 18.9, "asymmetry": 0.1, "Vzz_axis": "at 44° to its shortest bond (to O)", "contact_hyperfine_field_T": null}}}, "ground_state": {"method": "r²SCAN", "program": "dft", "energy_above_hull_meV_per_atom": 68, "magnetic_order": "antiferromagnetic", "kind_of_order_is_decided_in_this_method": false}, "notes_on_the_results": {"notes": ["At Ru the calculation gives a contact hyperfine field of size 36.8 T.", "By Löwdin's projections, Ru's d orbitals hold 6.08 electrons, and dxy + dx²−y² − (dxz + dyz)/2 − dz² is +0.55, with z along the axis of Vzz. These counts move charge from anions to cations, so they compare only between sites with like neighbours, and to about 0.03 electron. A positive imbalance makes Vzz more positive, but uneven p orbitals, which aren't counted, often outweigh it.", "The remaining notes are on the crystal's structure and ground state.", "The magnetic order is undecided, since the lowest states are too close to rank with confidence.", "A distortion to a lower symmetry shifts atoms by up to 0.05 Å, which is averaged out in the structure that is given.", "Without a U, the gap in r²SCAN of a compound with moments on an open d shell can be several times too narrow."]}, "run_times": {"this_property": ["r²SCAN single point with electric field gradients (36 atoms, 75 k-points, spin-polarised): 47 s on 16 vCPUs (Intel Xeon).", "r²SCAN single point (36 atoms, 75 k-points, spin-polarised): 56 s on 16 vCPUs (Intel Xeon).", "Together these used 27 vCPU-minutes."]}}